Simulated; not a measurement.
{"formula": "La6CoIn", "space_group": "C2/m", "property": "relaxed structure and formation energy", "method": {"name": "r²SCAN", "program": "dft", "known_error": "On alloys and other crystals with few anions or none in our tests, it missed measured formation enthalpies by 0.05 eV per atom and volumes by 1.5% on average. Its competing phases and elements may have used any of our builds. Put on one zero, their energies agreed within 0.13 meV per atom in nine of ten, but about one magnetic run in fifty ended in another state."}, "notes": ["A learned potential took the relaxation's first steps, and DFT finished it. No distortion of lower symmetry was looked for, except any that an order of spins or orbitals brings, so the crystal may be unstable against one.", "The hull is built from a list of measured and predicted phases of these elements, in the same method. Most of those were relaxed by a learned potential and then loosely by DFT, which in a few left the potential's cell as it was.", "In our tests the cohesive energies of 22 transition metals missed by 0.4 eV per atom on average, and a compound carries its elements' errors in proportion.", "The states at the Fermi level are averaged over about 0.1 eV.", "A label such as La1 counts that element's sites, in the structure's order.", "The formation energy is relative to double hcp La, ferromagnetic fcc Co (lower in r²SCAN than its usual form) and tetragonal In.", "Our list of phases has no other structure of this formula, so none was compared.", "r²SCAN puts the magnetic metals Cr, Fe and Co too low in energy beside many of their compounds, so one that has been made can seem unstable, most of all where that element is among its competing phases. In our tests, the formation energies of CoSb, Co₂P, Zr₂Co, HfCo₂, FeGe, FeSi and Cr₃Si lay about 0.1 to 0.2 eV per atom above measured ones, but those of Pt's alloys with Cr or Fe (CrPt₃, FePt, FePt₃ and Fe₃Pt) lay about as far below."], "structure": {"cell": {"a": 8.126, "b": 10.329, "c": 6.498, "beta": 104.28}, "sites": [["La", "4i", 0.2781, 0, 0.8971], ["La", "8j", 0.1122, 0.1961, 0.2887], ["Co", "2a", 0, 0, 0], ["In", "2d", 0, 0.5, 0.5]], "relaxed_in": "r²SCAN", "before_relaxation": {"source": "a calculated one from the Alexandria database", "space_group": "C2/m", "cell": {"a": 8.193, "b": 10.26, "c": 6.503, "beta": 105.29}, "sites": [["La", "4i", 0.2851, 0, 0.8977], ["La", "8j", 0.1087, 0.1952, 0.2889], ["Co", "2a", 0, 0, 0], ["In", "2d", 0, 0.5, 0.5]]}}, "values": {"formation_energy_eV_per_atom": -0.14, "energy_above_hull_meV_per_atom": 85, "cohesive_energy_eV_per_atom": 3.98, "band_gap_eV": 0.0, "states_at_fermi_level_per_eV_per_atom": 0.98, "unenhanced_sommerfeld_coefficient_mJ_per_K2_per_mol_of_atoms": 2.31, "density_g_per_cm3": 6.33, "volume_Å3_per_atom": 33.03, "magnetic_order": "none", "dimensions_of_bonding": 3, "is_polar": false, "nearest_neighbours_Å": {"La–Co": 2.51, "La–In": 3.49}, "neighbours": {"La1": "1 Co at 2.51 Å, 2 In at 3.49 and 3.89 Å and 7 La at 3.52 to 3.75 Å", "La2": "1 Co at 2.76 Å, 6 La at 3.28 to 3.75 Å and 2 In at 3.63 and 3.71 Å", "Co": "6 La (2 at 2.51 and 4 at 2.76 Å) [octahedron, angles 86 to 94°]", "In": "12 La at 3.49 to 3.89 Å"}, "lowest_mixture_of_other_formulas": [{"formula": "La8CoIn3", "space_group": "P6_3mc", "share_of_atoms": 0.5, "formation_energy_eV_per_atom": -0.41, "structure_is_by_analogy": true}, {"formula": "La4Co", "space_group": "I4_1/amd", "share_of_atoms": 0.417, "formation_energy_eV_per_atom": -0.05, "structure_is_from": "Alexandria"}, {"formula": "La", "share_of_atoms": 0.083}], "energy_above_that_mixture_meV_per_atom": 85}, "notes_on_the_results": {"notes": ["No lower state came from starting with parallel or opposed spins."]}, "run_times": {"relaxation_and_ground_state": ["The learned potential PET-OMat, first guess at the structure, which DFT may not use (8 atoms): 10 s on 4 vCPUs (Intel Xeon).", "r²SCAN single point, 2 runs (8 atoms): 21 s (160 k-points, light settings) and 40 s (45 k-points, spin-polarised) on 4 vCPUs (Intel Xeon).", "r²SCAN single point, 9 runs: from 15 s (8 atoms, 160 k-points, spin-polarised, light settings) to 39 s (16 atoms, 80 k-points, spin-polarised, light settings) on 16 vCPUs, summing to 3.8 min.", "r²SCAN relaxation (8 atoms, 144 k-points, 7 steps): 27 s on 16 vCPUs (Intel Xeon).", "r²SCAN single point with band energies (8 atoms, 160 k-points, bands at 277 k-points): 45 s on 16 vCPUs (Intel Xeon).", "Together these used 85 vCPU-minutes."]}}